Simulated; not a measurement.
{"formula": "Gd3NbO4S3", "space_group": "Pna2_1", "property": "altermagnetism and spin splitting", "method": {"name": "r²SCAN", "program": "dft", "known_error": "Its classing of a given order agreed with a second analysis for all 137 antiferromagnets in our tests, and r²SCAN overstated the largest splitting by 40% in the one metal that we set against photoemission (Yang et al., arXiv:2405.12575)."}, "notes": ["These values belong to the calculated collinear order, which may well not be the real one, and another order would have others.", "The remaining notes are on the crystal's structure and ground state.", "The gap in r²SCAN is typically 20 to 30% too narrow, by our tests.", "r²SCAN can choose the wrong magnetic order, or give one to a crystal that really has none."], "caution": "The crystal's structure or ground state is in some doubt; see the notes after the results.", "structure": {"cell": {"a": 6.651, "b": 14.26, "c": 7.595}, "sites": [["Gd", "4a", 0.2172, 0.1558, 0], ["Gd", "4a", 0.2237, 0.918, 0.2441], ["Gd", "4a", 0.2267, 0.1644, 0.4892], ["Nb", "4a", 0.1802, 0.9279, 0.756], ["O", "4a", 0.1161, 0.8684, 0.9723], ["O", "4a", 0.1225, 0.887, 0.523], ["O", "4a", 0.1344, 0.0721, 0.2536], ["O", "4a", 0.1426, 0.0621, 0.7382], ["S", "4a", 0.0017, 0.2729, 0.7515], ["S", "4a", 0.0253, 0.4938, 0.4692], ["S", "4a", 0.0481, 0.2972, 0.2364]], "relaxed_in": "r²SCAN", "starting_structure": "a measured one from the Crystallography Open Database"}, "values": {"is_altermagnet": true, "largest_spin_moment_within_a_sphere_μB": 6.88, "wave_type": "d", "mean_splitting_in_the_top_1_eV_of_filled_states_eV": 0.007, "mean_splitting_in_the_bottom_1_eV_of_empty_states_eV": 0.002, "largest_splitting_in_those_filled_states_eV": 0.052, "is_clearly_below_other_sorts_of_order": false, "best_other_order_less_best_altermagnet_meV_per_magnetic_atom": 0.1}, "ground_state": {"method": "r²SCAN", "program": "dft", "energy_above_hull_meV_per_atom": 0, "magnetic_order": "antiferromagnetic", "kind_of_order_is_decided_in_this_method": false}, "notes_on_the_results": {"notes": ["In the calculated order, spins are opposed in all of the Gd1–Gd2 pairs at 3.67 Å and in none of the Gd1–Gd3 pairs at 3.72 Å. An element's sites are numbered as they come in the structure. The real crystal's pattern can be another.", "It is an altermagnet, of d-wave type. No translation or inversion takes one spin's atoms to the other's, but a glide reflection does. So the two spins' bands are split, with a sign that changes across two surfaces through Γ. Of the orders that were searched, the best that isn't an altermagnet lies within 0.5 meV per Gd of it, which is too close to rank. An order that alternates from cell to cell is no altermagnet. For each of the 7 distinct ways to double the cell, the one that is most like this order was also run, with no atom moved from this order's own relaxed structure. The lowest of those, which alternates across the (010) planes, lies within 0.5 meV per Gd of it, which is too close to rank. The energy that is given for the best other order counts the lowest of the doubled cells too.", "The splittings leave out spin–orbit coupling, and are between each band and the same band of the other spin at its k-point. A mean splitting is over a mesh of 251 k-points that is skewed to keep off the planes where symmetry allows no splitting. The largest splitting found in the top 1 eV of the filled states is 0.052 eV, between −0.13 and −0.08 eV from the valence top, at a point near k = (0.11, 0.17, 0.04). Bands are paired in order of energy, which understates a splitting where they cross. Here k is in the reciprocal axes of the conventional cell.", "The remaining notes are on the crystal's structure and ground state.", "The magnetic order is undecided, since the lowest states are too close to rank with confidence."]}, "run_times": {"this_property": ["r²SCAN single point with band energies (44 atoms, 60 k-points, bands at 125 k-points, spin-polarised): 4.5 min on 16 vCPUs (AMD EPYC).", "r²SCAN single point, 8 runs (spin-polarised): from 54 s (44 atoms, 32 k-points) to 2.9 min (88 atoms, 16 k-points) on 16 vCPUs (AMD EPYC), summing to 18 min.", "Together these used 5.9 vCPU-hours."]}}